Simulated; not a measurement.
{"formula": "Ca(OH)2", "space_group": "P-3m1", "property": "relaxed structure and ground state", "method": {"name": "optB88-vdW", "program": "VASP 6.6.1", "in_general": "The crystal is relaxed with density functional theory in VASP, a plane-wave PAW code, using optB88-vdW, a nonlocal van der Waals functional, with spin. DFT starts from a learned potential's guess (PET-MAD or PET-OMat) where that lies near the starting structure, and from the starting structure too where the guess goes far. A few collinear magnetic orders are tried wherever a moment survives, and the relaxation keeps the starting symmetry unless such an order lowers it. All this is at 0 K, for perfectly ordered crystals, without zero-point energy, spin–orbit coupling or a Hubbard U. VASP gives the energies, forces and stresses, and our own optimiser moves the atoms and the cell, with the stress corrected for the finite cutoff."}, "values": {"volume_Å3_per_atom": 10.73, "density_g_per_cm3": 2.29, "formation_energy_eV_per_atom": -2.033, "band_gap_eV": 4.31, "least_direct_gap_eV": 4.31, "magnetic_order": "none"}, "structure": {"cell": {"a": 3.583, "c": 4.823}, "sites": [["Ca", "1a", 0, 0, 0], ["O", "2d", "1/3", "2/3", 0.2382], ["H", "2d", "1/3", "2/3", 0.4397]], "relaxed_in": "optB88-vdW", "starting_structure": "a measured one from the Crystallography Open Database", "before_relaxation": {"space_group": "P-3m1", "cell": {"a": 3.589, "c": 4.911}, "sites": [["Ca", "1a", 0, 0, 0], ["O", "2d", "1/3", "2/3", 0.2341], ["H", "2d", "1/3", "2/3", 0.4285]]}}, "measured": ["Measured at an unlisted temperature: a = 3.589 Å and c = 4.911 Å (Acta Crystallographica B 49, 812, 1993; COD 1001769). The relaxed volume is 2.1% smaller. In the measured cell, the relaxed fractional coordinates put every atom within 0.06 Å of its measured place."], "notes_on_the_results": {"notes": ["Relaxed Ca(OH)₂: space group P-3m1, 5 atoms in the primitive cell, 10.73 Å³ per atom, 2.29 g/cm³", "Neighbours: Ca has 6 O at 2.37 Å [CaO₆ octahedron, angles 82 to 98°]. O has 1 H at 0.97 Å and 3 Ca at 2.37 Å. H has 1 O at 0.97 Å, and faces 3 O at 2.59 Å (O–H···O 127°). The shortest Ca–Ca distance is 3.58 Å.", "The strongest bonds, judged by their lengths, form layers, and the shortest contact between those is H–H at 2.15 Å. Between atoms other than H it is O–O at 3.26 Å.", "Formation energy: −2.033 eV per atom, from fcc Ca (space group Fm-3m), O₂ molecules and H₂ molecules.", "Magnetism: no moments survive from a start with parallel spins.", "Band gap (optB88-vdW): 4.31 eV, direct, at Γ."]}, "run_times": {"this_calculation": ["VASP, optB88-vdW single point (5 atoms, 100 k-points, spin-polarised, light settings): 17 s on 16 vCPUs (Intel Xeon).", "The learned potential PET-OMat, finite-difference Hessian to precondition DFT's relaxation, 2 runs (5 atoms): 8 to 9 s each on 4 vCPUs (Intel Xeon).", "VASP, optB88-vdW relaxation, 2 runs (5 atoms): 37 s (100 k-points, 4 steps) and 56 s (450 k-points, 3 steps) on 16 vCPUs.", "VASP, optB88-vdW single point with band energies (5 atoms, 240 k-points, bands at 134 k-points): 23 s on 16 vCPUs (AMD EPYC).", "Together these used 37 vCPU-minutes."]}}